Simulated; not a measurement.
{"formula": "YScRhPd", "space_group": "F-43m", "property": "Bader charges", "method": {"name": "r²SCAN, with Bader's analysis of the density", "program": "our DFT code", "known_error": "In our tests on over 100 crystals, our DFT code's and VASP's mean charges of an element differed by 0.01 e in the median, and by about 0.3 e at most, in perchlorates, where our DFT code's match a calculation with all the electrons."}, "notes": ["A Bader charge is not an oxidation state: in a salt it's usually smaller, and in an alloy it also counts how the atoms share the space.", "Our own script averages the atoms' charges, and gives any maximum of the density on a bond between two like atoms of a non-metal or metalloid to those atoms.", "Electrons between the atoms, as in an electride, count as an atom's unless the density has a maximum there."], "values": {"mean_charges_e": {"Y": 1.64, "Sc": 1.57, "Rh": -1.75, "Pd": -1.46}, "mean_basin_volumes_Å3": {"Y": 14.2, "Sc": 11.3, "Rh": 26.0, "Pd": 24.3}}, "structure": {"cell": {"a": 6.718}, "sites": [["Y", "4a", 0, 0, 0], ["Sc", "4b", 0.5, 0.5, 0.5], ["Rh", "4c", 0.25, 0.25, 0.25], ["Pd", "4d", 0.75, 0.75, 0.75]], "relaxed_in": "r²SCAN", "starting_structure": "a calculated one from the Alexandria database"}, "ground_state": {"method": "r²SCAN", "program": "our DFT code", "energy_above_hull_meV_per_atom": 106, "magnetic_order": "none"}, "run_times": {"this_property": ["Our DFT code, r²SCAN single point with Bader charges (4 atoms, 14×14×14 k-mesh): 21 s on 4 vCPUs (Intel Xeon)."]}}